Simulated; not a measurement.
{"formula": "Cs3MnO4", "space_group": "Imm2", "property": "refractive index and optical absorption", "method": {"name": "r²SCAN+U by independent particles, moved to HSE06's gap, without excitons, local fields, phonons or spin–orbit coupling", "program": "dft", "known_error": "We have no test on magnets, and in our tests on 54 other crystals with direct gaps over 1.2 eV, it missed the refractive index measured below the gap by 3% on average."}, "notes": ["In a magnet one shift for all transitions is crude, and those within an ion's own shell, which colour many such crystals, are missing.", "The onsets share the error of HSE06's gap. In our tests on 44 magnetic insulators of 3d metals, HSE06 missed the measured gap, mostly an edge of absorption, by 0.7 eV on average, and was usually too wide.", "Coordinates of k are in the reciprocal axes of the conventional cell.", "The remaining notes are on the crystal's structure and ground state.", "In our tests on oxides, the gap in r²SCAN with a U missed measured ones by 0.5 eV on average, and was about as often too wide as too narrow.", "r²SCAN+U can choose the wrong magnetic order, or give one to a crystal that really has none."], "caution": "The crystal's structure or ground state is in some doubt; see the notes after the results.", "values": {"refractive_index_at_long_wavelengths": 1.79, "electronic_permittivity": 3.19, "refractive_index_at_589_nm": 1.83, "refractive_index_at_589_nm_by_polarisation": {"along a": 1.82, "along b": 1.83, "along c": 1.83}, "birefringence_at_long_wavelengths": 0.012, "birefringence_at_589_nm": 0.012, "abbe_number": 26, "onset_of_direct_absorption_at_1_per_μm_eV": 3.79, "onset_above_band_gap_eV": 0.02, "onset_of_direct_absorption_at_10_per_μm_eV": 3.96, "direct_absorption_at_589_nm_per_μm": 0, "efficiency_of_an_ideal_solar_cell_0.5_μm_thick_by_direct_absorption_percent": 0.3}, "structure": {"cell": {"a": 6.317, "b": 8.826, "c": 6.728}, "sites": [["Cs", "2a", 0, 0, 0], ["Cs", "4d", 0, 0.2401, 0.5094], ["Mn", "2b", 0, 0.5, 0.9607], ["O", "4c", 0.2829, 0, 0.3119], ["O", "4d", 0, 0.3404, 0.1009]], "relaxed_in": "r²SCAN+U (U = 1.7 eV on Mn)", "starting_structure": "a calculated one, made by putting other elements into a structure from the Materials Project or the Crystallography Open Database and relaxing it with the learned potential PET-OMat"}, "ground_state": {"method": "r²SCAN+U", "program": "dft", "energy_above_hull_meV_per_atom": 32, "magnetic_order": "ferromagnetic", "kind_of_order_is_decided_in_this_method": false}, "notes_on_the_results": {"notes": ["Every transition is moved up by 1.42 eV, which makes the least direct gap 3.79 eV, as in HSE06. That is also its band gap, to within 0.02 eV.", "The transition across r²SCAN+U's least direct gap, at a point near k = (0, 0.75, 0), is weak: its Kane energy 2|p|²/m is 0.11 eV, as a mean over polarisations (0.32 along a, 0.00 along b and 0.00 along c). The first transition at that point whose mean Kane energy is 1 eV or more lies 2.84 eV higher.", "Some polarisation reaches 1 per μm at 3.79 eV, and at 3.91 eV all of them do, a spread of 0.12 eV. By axis, it is first reached at 3.79 eV along a, 3.91 eV along b and 3.89 eV along c.", "Up to 11 eV, the mean ε₂, smoothed by 0.1 eV, has 7 peaks, of which the lowest in energy and the most prominent are 1.4 at 4.0 eV, 3.1 at 6.7 eV, 5.6 at 7.4 eV and 6.0 at 8.4 eV.", "The remaining notes are on the crystal's structure and ground state.", "The crystal lies 32 meV per atom above another structure of this formula, one built by analogy with a form of Cs₃NbO₄, in space group Pnma.", "The magnetic order is undecided, since the lowest states are too close to rank with confidence.", "The gap depends on the order: in r²SCAN+U and on the same k-points, another state, with opposed spins and no net moment, has a gap that is 0.09 eV wider."]}, "run_times": {"this_property": ["HSE06 single point with band energies (8 atoms, 45 k-points, bands at 6 k-points, spin-polarised): 44 s on 16 vCPUs (AMD EPYC).", "r²SCAN+U single point with independent-particle optics (8 atoms, 192 k-points, 75 bands, k·p interpolation between the k-points, spin-polarised): 43 s on 4 vCPUs (AMD EPYC).", "r²SCAN+U single point with independent-particle optics (8 atoms, 192 k-points, 1 k-point for the optics, 20 empty bands, spin-polarised): 30 s on 4 vCPUs (AMD EPYC).", "Together these used 17 vCPU-minutes."]}}